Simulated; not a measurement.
{"formula": "TiCu4ZnAl2", "space_group": "P4/mmm", "property": "orbital make-up of the electronic states", "method": {"name": "r²SCAN, with Löwdin's projections of the states", "program": "our DFT code", "known_error": "In our tests on 61 crystals, our DFT code and VASP agreed within 0.05 eV on a centre and 1 point on a share nine times in ten, but another choice of orbitals often changes a share by 10 to 60% of itself, and typically moves a centre by 0.1 eV, or by 0.3 for an early metal's d and 0.7 for a metal's p."}, "notes": ["Our DFT code projects the states on free atoms' orbitals, made orthogonal by Löwdin's method, and our own script averages over energy, so counts and shares are approximate.", "A shell's centre is the mean energy of the middle 80% of its filled states, over all its element's atoms, and its marks are the means around their 10% and 90% points. Its count includes its share of the bonds, so a formally empty shell has one too.", "In our tests against measurement (in arXiv:1505.05245 and arXiv:2007.11150), r²SCAN put the d states of Zn and Cd 1.6 to 3.2 eV too high.", "Energies are from the Fermi level, and states are counted down to −12 eV, or −17 for Ti 3d, Zn 3d and Al 3p. A shell may have gaps between its marks, so its centre is a mean and needn't be a level. Weight in a distant band can pull a mark far out, and the centre too.", "Densities of states are of both spins, and are converged to about 5%, except beside narrow peaks and in dips. Those at the Fermi level are averaged over about 0.1 eV, so beside a steep edge they take in its tail.", "The rest of the states lies in shells that aren't named, such as most elements' outer s, or in no orbital, as between the atoms. Most metals' empty p shells aren't projected on, so their neighbours' counts and shares take in part of that weight."], "values": {"filled_shells": {"Ti 3d": {"electrons_per_atom": 3.1, "centre_eV": -1.82, "lower_mark_eV": -5.0, "upper_mark_eV": -0.2}, "Cu 3d": {"electrons_per_atom": 9.7, "centre_eV": -3.7, "lower_mark_eV": -4.7, "upper_mark_eV": -2.7}, "Zn 3d": {"electrons_per_atom": 10.0, "centre_eV": -7.92, "lower_mark_eV": -8.1, "upper_mark_eV": -7.2}, "Al 3p": {"electrons_per_atom": 3.0, "centre_eV": -3.61, "lower_mark_eV": -7.4, "upper_mark_eV": -0.8}}, "states_at_the_fermi_level_per_eV_per_atom": 0.39, "mean_states_per_eV_per_atom_in_ranges_from_the_fermi_level": {"−1.5 to 0 eV": 0.44, "−0.3 to 0 eV": 0.41, "0 to 0.3 eV": 0.39, "0 to 1.5 eV": 0.42}, "shares_at_the_fermi_level_percent": {"Ti 3d": 51, "Al 3p": 16, "Cu 3d": 13, "the rest": 20}, "states_at_the_fermi_level_per_eV_per_atom_of_its_element": {"Ti 3d": 1.6, "Cu 3d": 0.1, "Zn 3d": 0.009, "Al 3p": 0.26}}, "structure": {"cell": {"a": 4.028, "c": 6.484}, "sites": [["Ti", "1a", 0, 0, 0], ["Cu", "4i", 0, 0.5, 0.2599], ["Zn", "1d", 0.5, 0.5, 0.5], ["Al", "1b", 0, 0, 0.5], ["Al", "1c", 0.5, 0.5, 0]], "relaxed_in": "r²SCAN", "starting_structure": "a calculated one from the Open Quantum Materials Database"}, "ground_state": {"method": "r²SCAN", "program": "our DFT code", "energy_above_hull_meV_per_atom": 49, "magnetic_order": "none"}, "notes_on_the_results": {"notes": ["Within 1.5 eV of the Fermi level the density of states, per eV and atom and averaged over about 0.1 eV, is highest (0.71) at +1.40 eV. Within 1.5 eV of the Fermi level it is lowest (0.28) at +0.45 eV."]}, "run_times": {"this_property": ["Our DFT code, r²SCAN single point with density of states (8 atoms, 486 k-points, 2,560-point k-mesh for the density of states): 31 s on 4 vCPUs (AMD EPYC)."]}}